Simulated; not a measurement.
{"formula": "In3AlSb4", "space_group": "I-42m", "property": "surface energy and band edges", "of": {"face": "(1 0 1)", "terminations": ["half a plane of Sb, with In at 0.63 Å beneath it as cut", "half a plane of Sb, with In at 0.80 Å beneath it as cut"]}, "method": {"name": "r²SCAN+rVV10 on a slab, with HSE06 for the band edges that are marked so", "program": "dft", "known_error": "In our tests on ten faces, ionisation energies were on average 0.4 eV off in HSE06 and 0.8 in r²SCAN, and up to 1.1 and 1.7 too low (MgO), and seven faces' affinities 0.3 and 0.4 eV off on average, and up to 0.9 and 1.2; the surface energy is untested."}, "notes": ["The cut leaves half of one plane on each side, and a face that ends in a whole plane can have very different values.", "The cut breaks 7.6 In–Sb (2.81 to 2.83 Å) and 1.1 Al–Sb (2.67 Å) bonds per nm², for the two new faces together.", "The slab's two sides differ, so its energy and stress are their means, and any pair of numbers is in the order of the terminations.", "The slab is bare and stoichiometric. A learned potential (PET-OMat) chose its cut and starting positions, from which r²SCAN+rVV10 relaxed it, with its middle held. A reconstruction may have been missed.", "The remaining notes are on the crystal's structure and ground state.", "Without spin–orbit coupling, a narrow gap in r²SCAN+rVV10 of a compound of Sb, Te, Hg or Tl can be too wide as well as too narrow.", "With spin–orbit coupling a gap in r²SCAN+rVV10 is usually too narrow, so it needn't be nearer the real one than the gap without."], "caution": "Some of these results are doubtful; see the notes after them.", "values": {"mean_surface_energy_J_per_m2": 0.72, "ionisation_energy_eV": [4.47, 4.63], "electron_affinity_eV": [3.88, 4.04], "ionisation_energy_hse06_eV": [4.55, 4.73], "electron_affinity_hse06_eV": [3.72, 3.89], "mean_tensile_surface_stress_averaged_over_directions_N_per_m": 1.1, "outer_atoms_move_out_from_slab_middle_A": [{"Sb": -0.24}, {"Sb": -0.28}]}, "structure": {"cell": {"a": 6.425, "c": 12.845}, "sites": [["In", "2a", 0, 0, 0], ["In", "4d", 0, 0.5, 0.25], ["Al", "2b", 0, 0, 0.5], ["Sb", "8i", 0.2395, 0.2395, 0.3792]], "relaxed_in": "r²SCAN+rVV10", "starting_structure": "a guess, made by putting other elements into another crystal's structure, and relaxing or resizing it with learned potentials", "slab": {"atoms": 64, "thickness_A": 23.0, "surface_cell": {"a": 6.42, "b": 14.36, "gamma": 90.0}}}, "ground_state": {"method": "r²SCAN+rVV10", "program": "dft", "energy_above_hull_meV_per_atom": 1, "magnetic_order": "none"}, "notes_on_the_results": {"notes": ["Relaxing forms new Sb–Sb bonds of 2.93 Å.", "It moves In atoms by up to 1.6 Å, so the values are of a face that has rearranged, and may no longer end as it was cut.", "The values leave out spin–orbit coupling, which takes the crystal's gap from 0.59 to 0.37 eV, and can move both band edges.", "Another cut of this face gives 0.83 J/m², as the mean of its two sides.", "Another cut of this face gives 0.78 J/m²."]}, "run_times": {"this_property": ["The learned potential PET-OMat, first guess at the structure, which DFT may not use (8 atoms): 9 s on 4 vCPUs (AMD EPYC).", "The learned potential PET-OMat, screening and relaxations of candidate slabs, 4 runs (at most 128 atoms): from 50 s (1 face) to 6.5 min (13 faces) on 16 vCPUs (AMD EPYC), summing to 9.5 min.", "r²SCAN+rVV10 single point, 20 runs: from 16 s (24 atoms, 9 k-points, cell with vacuum) to 5.1 min (64 atoms, 36 k-points, cell with vacuum) on 16 vCPUs (AMD EPYC), summing to 24 min.", "r²SCAN+rVV10 single point, 6 runs: from 15 s (16 atoms, 9 k-points, cell with vacuum) to 42 s (16 atoms, 60 k-points) on 4 vCPUs (AMD EPYC), summing to 2.5 min.", "r²SCAN+rVV10 relaxation in a fixed cell, 11 runs (cell with vacuum): from 17 s (16 atoms, 16 k-points, 4 steps) to 2.8 min (64 atoms, 8 k-points, 7 steps) on 16 vCPUs (AMD EPYC), summing to 15 min.", "r²SCAN+rVV10 single point with band energies, 4 runs (cell with vacuum): from 29 s (24 atoms, 25 k-points, bands at 16 k-points) to 3.6 min (64 atoms, 10 k-points, bands at 17 k-points) on 16 vCPUs (AMD EPYC), summing to 8.1 min.", "r²SCAN+rVV10 single point with band energies (8 atoms, 75 k-points, bands at 1 k-point): 9 s on 4 vCPUs (AMD EPYC).", "HSE06 single point with band energies (8 atoms, 75 k-points, bands at 1 k-point): 34 s on 16 vCPUs (AMD EPYC).", "HSE06 single point, 3 runs (cell with vacuum): from 3.0 min (16 atoms, 9 k-points) to 17 min (24 atoms, 12 k-points) on 16 vCPUs (AMD EPYC), summing to 30 min.", "HSE06 single point, 2 runs (48 atoms, 6 k-points, cell with vacuum): 43 min to 2.6 h each on 32 vCPUs (AMD EPYC).", "Together these used 128 vCPU-hours.", "These runs were for 5 cuts of its faces together."]}}